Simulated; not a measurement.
{"formula": "RhV3S6", "space_group": "P-1", "property": "dielectric response", "method": {"name": "r²SCAN+U (U = 1 eV on V) finite displacements for the vibrations and the Born charges, by forces and Berry phases, and PBEsol+U (U = 2.4 eV on V) perturbation theory for the electronic permittivity, at 0 K, in its magnetic order", "program": "dft", "known_error": "In our tests on magnetic insulators, nearly all with a U, PBEsol's electronic permittivity on its own structures was typically 17% above the measured one (17 crystals, whose mean errors ran from 5 to 40%), and in CrN, where it stood in as it does here, both permittivities were about 35% above those of one measured film."}, "notes": ["HSE06, or a U, can also open a gap in a crystal that is really a metal, and an insulator's response then doesn't apply to it.", "The indices and the reflectance, at normal incidence, hold well below the gap and above the vibrations, and the polarisability is by Clausius and Mossotti's relation. A single permittivity is a mean over directions, and the single index and the reflectance follow from the mean electronic permittivity. The principal indices are listed lowest first, and the birefringence is their spread.", "Tensors have x along a and y in the plane of a and b, and a Born tensor is that of the atom at its site's listed position, with a row for each direction of the field. An element's sites are numbered in the structure's order.", "The listed frequencies are harmonic, at Γ and transverse, with each degenerate set given once. Stability away from Γ wasn't calculated.", "The remaining notes are on the crystal's structure and ground state.", "r²SCAN can give a metal moments that are too large, or that the real one lacks, and can choose the wrong order."], "caution": "Some of these results are doubtful; see the notes after them.", "values": {"static_permittivity": 28.9, "electronic_permittivity": 24.4, "ionic_permittivity": 4.45, "refractive_index": 4.94, "principal_refractive_indices": [4.611, 4.738, 5.434], "birefringence": 0.823, "reflectance_below_the_gap": 0.44, "electronic_polarisability_Å3_per_formula_unit": 36.4, "static_permittivity_tensor": [[26.6, 1.0, 1.6], [1.0, 26.3, -0.4], [1.6, -0.4, 33.6]], "electronic_permittivity_tensor": [[22.4, 0.5, 1.2], [0.5, 21.5, -0.1], [1.2, -0.1, 29.3]], "born_charges_e": [{"site": "Rh", "mean": 0.07, "tensor": [[-0.26, -0.21, -0.16], [-0.07, -0.04, 0], [0.16, -0.38, 0.5]]}, {"site": "V1", "mean": 2.9, "tensor": [[3.36, -0.75, 0.61], [2.32, 2.85, -0.48], [0.08, -0.53, 2.49]]}, {"site": "V2", "mean": 3.06, "tensor": [[2.95, 0.5, 0.19], [-0.59, 2.48, -0.05], [0.26, -0.02, 3.76]]}, {"site": "S1", "mean": -1.5, "tensor": [[-1.99, -0.18, 0.26], [-0.19, -0.84, -0.01], [0.58, -0.24, -1.67]]}, {"site": "S2", "mean": -1.57, "tensor": [[-1.25, 0.45, -0.22], [0.18, -1.49, 0.48], [-0.02, 0.8, -1.98]]}, {"site": "S3", "mean": -1.47, "tensor": [[-1.26, -0.29, -0.45], [-0.52, -1.55, -0.18], [-0.93, -0.09, -1.61]]}], "infrared_active_frequencies_cm-1": [120, 148, 150, 166, 186, 189, 246, 256, 304, 313, 327, 336, 352, 355, 360], "permittivity_that_each_adds": [0.64, 0.12, 0.07, 0.15, 0.73, 0.41, 0.06, 0.05, 0.48, 0.21, 0.12, 0.04, 0.54, 0.47, 0.37], "other_optical_frequencies_cm-1": [147, 165, 173, 238, 247, 268, 296, 304, 307, 352, 353, 381], "highest_polar_longitudinal_frequency_cm-1": 371}, "structure": {"cell": {"a": 5.844, "b": 5.91, "c": 6.522, "alpha": 90.22, "beta": 116.41, "gamma": 120.05}, "sites": [["Rh", "1a", 0, 0, 0], ["V", "1g", 0, 0.5, 0.5], ["V", "2i", 0.3513, 0.1745, 0.5157], ["S", "2i", 0.1584, 0.9132, 0.7462], ["S", "2i", 0.1577, 0.7457, 0.2449], ["S", "2i", 0.4986, 0.5899, 0.7507]], "relaxed_in": "r²SCAN", "starting_structure": "a calculated one from the Alexandria database"}, "ground_state": {"method": "r²SCAN", "program": "dft", "energy_above_hull_meV_per_atom": 40, "magnetic_order": "antiferromagnetic"}, "notes_on_the_results": {"notes": ["In r²SCAN the gap is under 0.3 eV, so the crystal was relaxed again in r²SCAN+U, with a U of 1 eV on V. These results are for that crystal, and the structure that is given is the one from which it began. The new cell is 3.0% larger, and its gap on the k-mesh is 0.52 eV.", "Perturbation theory here doesn't take r²SCAN with spin, so the electronic permittivity is PBEsol+U's, on the same structure. HSE06 gave no electronic permittivity. The response to a field didn't converge with the k-points of our usual mesh, and no finer one was run. So PBEsol stood in for HSE06, with a U of 2.4 eV on V. In our tests PBEsol+U's value was 8 to 34% above HSE06's in seven magnets, and 81% in one with a narrow gap, so it doesn't compare well with another crystal's in HSE06.", "Of the 4.45 that the ions add to the mean permittivity, 0.73 comes from the vibration at 186 cm⁻¹ (kinetic energy 56% Rh and 37% V), 0.64 from that at 120 cm⁻¹ (62% V and 35% S) and 0.54 from that at 352 cm⁻¹ (80% S and 15% V). The polar vibrations' mean frequency, weighted by what each adds and taken over inverse squares, is 199 cm⁻¹.", "The lowest optical vibration's kinetic energy is 62% V and 35% S, and the highest one's 99% S.", "The crystal has no gap in r²SCAN, and a separate run found one of 1.03 eV in HSE06.", "With so narrow a gap the electronic permittivity can be far off.", "The structure's symmetry forbids piezoelectricity.", "For comparison, the crystal was relaxed again and calculated wholly in PBEsol, with a U of 2.4 eV on V. Against the new cell's, its volume there is 4.3% smaller. Its gap on the k-mesh is then 0.27 eV. That gives a mean electronic permittivity of 27.08 and a static one of 30.9, with the lowest vibration at 122 cm⁻¹. That relaxation, and any run in PBEsol with phonons or Berry phases, count in this record's times, but not in its values.", "A separate calculation in HSE06, on the structure that is given, and free to go on to a finer k-mesh, gave a mean electronic permittivity of 14.60. HSE06 was usually the nearer to measurement in our tests on magnets, so this record's electronic permittivity and indices may be too high by more than its known error says. But with so narrow a gap HSE06's can be far off too.", "The remaining notes are on the crystal's structure and ground state.", "The ground state's bands, in r²SCAN, touch or overlap only slightly, and that functional can close a real gap."]}, "run_times": {"this_property": ["r²SCAN+U single point, 8 runs (20 atoms, spin-polarised): from 8 s (32 k-points) to 65 s (144 k-points) on 16 vCPUs, summing to 3.0 min.", "r²SCAN+U single point, 2 runs (20 atoms, 18 k-points, spin-polarised, light settings): 35 to 45 s each on 4 vCPUs (Intel Xeon).", "r²SCAN+U search for the lowest filling of the orbitals, 2 runs (20 atoms, 12 k-points, spin-polarised, light settings): 51 to 80 s each on 4 vCPUs (Intel Xeon).", "r²SCAN+U relaxation (20 atoms, 75 k-points, spin-polarised, 6 steps): 58 s on 16 vCPUs (Intel Xeon).", "r²SCAN+U single point with band energies, 3 runs (20 atoms, 120 k-points, spin-polarised): from 20 s (bands at 45 k-points) to 81 s (bands at 230 k-points) on 16 vCPUs, summing to 2.7 min.", "r²SCAN+U finite-difference Γ-point phonons with their ground state (20 atoms, 120 k-points, spin-polarised): 28 min on 16 vCPUs (AMD EPYC).", "r²SCAN+U single point with Berry-phase polarisation, 31 runs (20 atoms, 144 k-points, spin-polarised): 25 s to 3.5 min each on 16 vCPUs, summing to 47 min.", "HSE06 single point (20 atoms, 24 k-points, spin-polarised): 16 min on 16 vCPUs (Intel Xeon).", "HSE06 DFPT permittivity and Born charges with their ground state (20 atoms, 24 k-points, spin-polarised): 72 min on 32 vCPUs (Intel Xeon).", "PBEsol+U single point, 18 runs (20 atoms, spin-polarised): from 18 s (18 k-points, light settings) to 79 s (32 k-points) on 4 vCPUs (Intel Xeon), summing to 12 min.", "PBEsol+U single point, 3 runs (20 atoms, spin-polarised): from 14 s (120 k-points) to 43 s (140 k-points) on 16 vCPUs, summing to 73 s.", "PBEsol+U search for the lowest filling of the orbitals, 3 runs (20 atoms, 12 k-points, spin-polarised, light settings): 20 s to 1.8 min each on 4 vCPUs (Intel Xeon), summing to 2.5 min.", "PBEsol+U single point with band energies, 6 runs (20 atoms, spin-polarised): from 31 s (120 k-points, bands at 230 k-points) to 2.4 min (140 k-points, bands at 260 k-points) on 16 vCPUs, summing to 7.3 min.", "PBEsol+U DFPT permittivity and Born charges with their ground state (20 atoms, 120 k-points, 540-point k-mesh for the density and further k-points of its own for the field's response, spin-polarised): 45 min on 32 vCPUs (Intel Xeon).", "PBEsol+U relaxation (20 atoms, 75 k-points, spin-polarised, 7 steps): 1.8 min on 16 vCPUs (Intel Xeon).", "PBEsol+U DFPT Γ-point phonons, permittivity and Born charges with their ground state (20 atoms, 140 k-points, 224-point k-mesh for the density and further k-points of its own for the field's response, spin-polarised): 15 min on 32 vCPUs (Intel Xeon).", "Together these used 101 vCPU-hours."]}}